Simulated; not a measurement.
{"formula": "C3H12NNaO8P2", "space_group": "P-1", "property": "self-trapping of a carrier as a small polaron", "of": {"carrier": "electron"}, "method": {"name": "r²SCAN+rVV10 supercell at one k-point, searched from several distortions in PBEsol, with the carrier's self-interaction avoided by taking its energy from an orbital of the distorted, neutral cell and its forces from a run with a twentieth of it", "program": "VASP 6.6.1, with our DFT code for the permittivities", "known_error": "In 34 cases in oxides and halides, of which only three were free holes, it agreed with measurement on whether a carrier traps itself."}, "notes": ["A starting distortion around a single atom was calculated for C, and for no other element.", "Only a few of the crystal's bonds and sites were distorted, so a trap elsewhere isn't ruled out.", "The remaining notes are on the crystal's structure and ground state.", "The gap in r²SCAN+rVV10 is typically 20 to 30% too narrow, by our tests."], "values": {"trapping_energy_eV": 0.0}, "structure": {"cell": {"a": 5.827, "b": 9.062, "c": 9.229, "alpha": 85.86, "beta": 77.03, "gamma": 87.71}, "sites": [["Na", "2i", 0.2012, 0.3996, 0.3808], ["C", "2i", 0.1155, 0.0143, 0.8091], ["C", "2i", 0.1696, 0.9446, 0.6597], ["C", "2i", 0.3363, 0.8088, 0.6459], ["P", "2i", 0.2363, 0.6614, 0.7929], ["P", "2i", 0.3518, 0.744, 0.457], ["O", "2i", 0.0177, 0.3701, 0.1955], ["O", "2i", 0.1587, 0.6387, 0.4594], ["O", "2i", 0.261, 0.7279, 0.942], ["O", "2i", 0.3567, 0.8772, 0.3472], ["O", "2i", 0.3603, 0.2997, 0.9727], ["O", "2i", 0.3962, 0.3389, 0.5783], ["O", "2i", 0.4133, 0.5331, 0.7595], ["O", "2i", 0.4305, 0.1597, 0.3411], ["N", "2i", 0.0133, 0.1656, 0.7876], ["H", "2i", -0.0154, 0.9519, 0.8908], ["H", "2i", 0.0045, 0.9144, 0.6333], ["H", "2i", 0.0432, 0.785, 0.113], ["H", "2i", 0.1352, 0.2316, 0.7167], ["H", "2i", 0.1321, 0.8414, 0.2604], ["H", "2i", 0.2483, 0.0284, 0.5735], ["H", "2i", 0.2291, 0.3285, 0.0559], ["H", "2i", 0.2725, 0.0255, 0.8525], ["H", "2i", 0.3809, 0.3856, 0.9002], ["H", "2i", 0.4251, 0.7161, 0.9705], ["H", "2i", 0.3958, 0.4235, 0.6462], ["H", "2i", 0.4124, 0.0509, 0.3424]], "relaxed_in": "r²SCAN+rVV10", "starting_structure": "a measured one from the Crystallography Open Database"}, "ground_state": {"method": "r²SCAN+rVV10", "program": "our DFT code", "energy_above_hull_meV_per_atom": 109, "magnetic_order": "none"}, "notes_on_the_results": {"notes": ["The supercell has 108 atoms, and its images lie 9.7 Å apart. In that cell, at one mean-value k-point, away from Γ, VASP relaxed two starting distortions with PBEsol, in which none bound the electron, and then the likeliest of them with r²SCAN+rVV10. In r²SCAN+rVV10, at that k-point, the undistorted cell's lowest empty orbital is 45% on O, 26% on C, 11% on H, 8% on P and 7% on N, counting only what lies within spheres about the atoms, which would miss much of it if it is s-like.", "No self-trapped electron was found. From the likeliest starting structure it spread too far to count as localised in both functionals, even when the forces that it exerts on the atoms were artificially increased. So the trapping energy is given as 0. A large polaron, wider than the cell, isn't ruled out."]}, "run_times": {"this_property": ["Our DFT code, r²SCAN single point, 2 runs (54 atoms): 8 s (24 k-points) and 18 s (84 k-points) on 16 vCPUs (AMD EPYC).", "Our DFT code, r²SCAN single point with band energies, 2 runs (54 atoms, 24 k-points): 17 s (bands at 29 k-points) and 20 s (bands at 85 k-points) on 16 vCPUs (AMD EPYC).", "Our DFT code, r²SCAN DFPT Γ-point phonons, permittivity and Born charges with their ground state (54 atoms, 24 k-points, further k-points of its own for the field's response): 2.5 min on 16 vCPUs (AMD EPYC)."]}}